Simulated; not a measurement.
{"guest": "Nb", "face": "Ru(10-11)", "about": "Nb in place of Ru, from the face inwards. That bears on whether it gathers at the face of a growing film of Ru, or is buried in it. The face was cut from the crystal with a = 2.71, c = 4.28 Å.", "method": "Plane-wave PAW DFT in VASP 6.6.1, with its usual datasets at 450 eV. rev-vdW-DF2 made the structures, from the proposals of the learned potential PET-MAD. RPBE, BEEF-vdW and r²SCAN+rVV10 are single points on those, with all lengths scaled to each one's own lattice. The face is an ideal one, in a small cell with no other defect, and energies are electronic unless they say otherwise. The slab is Ru60, 10.5 Å thick with its lowest 20 atoms held, in a cell of 0.66 nm² by 24.1 Å. Its k-mesh is 3×3 for structures and 4×4 shifted for energies, which are extrapolated from a Gaussian smearing of 0.2 eV, and have a dipole correction. The slab's runs have no spin, and each state was tested for a magnet from one start in rev-vdW-DF2. Against rev-vdW-DF2's, lengths are +0.9% in RPBE, +0.8% in BEEF-vdW, -0.3% in r²SCAN+rVV10. The guest is counted from solid Nb, and the atom that it replaces from solid Ru.", "search": "One Ru atom was replaced in each of 4 of its planes. At each site, PET-MAD relaxed 32 starts up to 1.5 Å off the site, and DFT the lowest one or two that stayed within 2.4 Å of it and left the other atoms on theirs. Any structure in which whole planes of the film had slid was set aside, even if lower, since these values are for the unfaulted film. The guest may be lower between the atoms, on top of the face, or where a neighbour has filled the site, none of which is sought here, and nor is any barrier.", "known_errors": ["Our check against measurements, mostly quoted ones, had only lone atoms in pure metals, with no halogen and only two on a lattice site. It added the interstitials' zero-point energies. For the deepest H's energy against the enthalpy of solution in the bulk, in 14 cases (H), rev-vdW-DF2 was off by a mean 0.11 eV (24% of their mean size), and by 21% in the changes between them, which met our mark. The first figure is 42% in RPBE, 52% in BEEF-vdW and 23% in r²SCAN+rVV10. For the face's state against the deepest, beside the enthalpy of segregation, in 15 cases (C, S, Si and H), rev-vdW-DF2 was off by a mean 0.29 eV (23% of their mean size), and by 56% in the changes between them, which missed our mark. The first figure is 25% in RPBE, 25% in BEEF-vdW and 30% in r²SCAN+rVV10. Those on a lattice site were off by 0.70 eV (50%) and 0.75 eV (79%), against measurements that we had marked beforehand as weak.", "In random samples, the differences between a case's states and tops moved by a mean 0.01 eV (1% of their mean size) and at most 0.10 eV, in 174 cases, with two more k-points each way in rev-vdW-DF2. Lone atoms' formation energies then moved by a mean 0.01 eV (1% of their mean size) and at most 0.14 eV, in 171 cases. The Bader charges' grid wasn't tested.", "Our DFT code, a second code with its own datasets, differed on the energies between states and tops by a mean 0.02 eV (1% of their mean size) and at most 0.14 eV, in 122 cases, and in r²SCAN+rVV10 by a mean 0.02 eV (1% of their mean size) and at most 0.15 eV, in 122 cases. It didn't repeat the formation energies.", "On lattice sites, a larger slab moved those differences in rev-vdW-DF2 by a mean 0.11 eV (13% of their mean size) and at most 0.53 eV, in 18 cases, and the formation energies by a mean 0.09 eV (5% of their mean size) and at most 0.59 eV, in 20 cases.", "Between the atoms, a larger slab moved those differences in rev-vdW-DF2 by a mean 0.08 eV (4% of their mean size) and at most 0.37 eV, in 9 cases, and the formation energies by a mean 0.05 eV (4% of their mean size) and at most 0.20 eV, in 9 cases.", "With three times the starts, on the same potential, 1 of 119 states and 1 of 15 tops were new or over 0.05 eV lower."], "sites": [{"site_under_the_outermost_atoms_Å": 0.0, "the_guest_lies": "in the site", "formation_energy_eV": {"rev-vdW-DF2": -0.95, "RPBE": -0.83, "BEEF-vdW": -0.82, "r²SCAN+rVV10": -1.04, "range": "0.22 eV, 24% of their mean size", "signs": "agree"}, "energy_over_that_at_4.4_Å_eV": {"rev-vdW-DF2": -0.35, "RPBE": -0.24, "BEEF-vdW": -0.19, "r²SCAN+rVV10": -0.4, "range": "0.21 eV, 71% of their mean size", "signs": "agree"}, "in_rev-vdW-DF2": {"move_off_the_site_Å": 0.2, "height_over_the_clean_face's_outermost_atoms_Å": 0.17, "nearest_neighbours_Å": {"Ru": [2.62, 2.7, 2.73, 2.73, 2.74, 2.74, 2.75, 2.75]}, "bader_charge_e": 1.02, "largest_move_of_a_film_atom_Å": 0.03, "it_and_its_neighbours_Å": "Nb 0.00 0.00 0.17; Ru 1.50 2.09 -0.30; Ru -0.70 -0.97 -2.25; Ru 2.14 -1.69 0.00; Ru -2.28 1.50 0.01; Ru 1.71 0.03 -1.97; Ru -0.51 1.63 -1.97; Ru -0.25 -2.70 -0.30; Ru -2.48 -1.10 -0.30"}}, {"site_under_the_outermost_atoms_Å": 0.3, "the_guest_lies": "in the site", "formation_energy_eV": {"rev-vdW-DF2": -0.76, "RPBE": -0.67, "BEEF-vdW": -0.67, "r²SCAN+rVV10": -0.83, "range": "0.16 eV, 22% of their mean size", "signs": "agree"}, "energy_over_that_at_4.4_Å_eV": {"rev-vdW-DF2": -0.16, "RPBE": -0.07, "BEEF-vdW": -0.04, "r²SCAN+rVV10": -0.19, "range": "0.15 eV, 130% of their mean size", "signs": "agree"}, "in_rev-vdW-DF2": {"move_off_the_site_Å": 0.19, "height_over_the_clean_face's_outermost_atoms_Å": -0.13, "nearest_neighbours_Å": {"Ru": [2.62, 2.69, 2.69, 2.69, 2.69, 2.75, 2.76, 2.81, 2.81]}, "bader_charge_e": 1.06, "largest_move_of_a_film_atom_Å": 0.05, "it_and_its_neighbours_Å": "Nb 0.00 0.00 -0.13; Ru -1.53 -2.12 0.01; Ru 0.26 2.67 0.02; Ru 2.45 1.10 0.02; Ru 0.27 -1.95 -1.96; Ru -1.94 -0.37 -1.96; Ru 2.29 -1.52 -0.29; Ru -2.17 1.70 -0.29; Ru 1.79 0.19 -2.28; Ru -0.39 1.76 -2.28"}}, {"site_under_the_outermost_atoms_Å": 2.3, "the_guest_lies": "in the site", "formation_energy_eV": {"rev-vdW-DF2": -0.87, "RPBE": -0.87, "BEEF-vdW": -0.91, "r²SCAN+rVV10": -0.95, "range": "0.08 eV, 9% of their mean size", "signs": "agree"}, "energy_over_that_at_4.4_Å_eV": {"rev-vdW-DF2": -0.28, "RPBE": -0.28, "BEEF-vdW": -0.28, "r²SCAN+rVV10": -0.3, "range": "0.02 eV, 7% of their mean size", "signs": "agree"}, "in_rev-vdW-DF2": {"move_off_the_site_Å": 0.05, "height_over_the_clean_face's_outermost_atoms_Å": -2.23, "nearest_neighbours_Å": {"Ru": [2.55, 2.66, 2.66, 2.67, 2.67, 2.68, 2.72, 2.72, 2.73, 2.73, 2.79, 2.8]}, "bader_charge_e": 1.23, "largest_move_of_a_film_atom_Å": 0.08, "it_and_its_neighbours_Å": "Nb 0.00 0.00 -2.23; Ru 0.66 0.92 0.06; Ru 0.21 2.64 -1.95; Ru 2.44 1.03 -1.95; Ru -1.77 -0.08 -0.23; Ru 0.48 -1.71 -0.23; Ru -1.55 -2.16 -1.94; Ru 0.23 -2.02 -4.03; Ru -1.99 -0.42 -4.03; Ru -2.22 1.60 -2.25; Ru 2.22 -1.59 -2.25; Ru 1.77 0.13 -4.38; Ru -0.44 1.72 -4.38"}}, {"site_under_the_outermost_atoms_Å": 4.4, "the_guest_lies": "in the site", "formation_energy_eV": {"rev-vdW-DF2": -0.6, "RPBE": -0.6, "BEEF-vdW": -0.63, "r²SCAN+rVV10": -0.65, "range": "0.05 eV, 8% of their mean size", "signs": "agree"}, "in_rev-vdW-DF2": {"move_off_the_site_Å": 0.03, "height_over_the_clean_face's_outermost_atoms_Å": -4.35, "nearest_neighbours_Å": {"Ru": [2.67, 2.67, 2.67, 2.68, 2.68, 2.69, 2.74, 2.74, 2.74, 2.74, 2.77, 2.78]}, "bader_charge_e": 1.19, "largest_move_of_a_film_atom_Å": 0.06, "it_and_its_neighbours_Å": "Nb 0.00 0.00 -4.35; Ru 2.44 1.03 -4.00; Ru 0.21 2.64 -4.00; Ru -1.55 -2.15 -4.00; Ru 0.22 -2.04 -6.08; Ru -2.00 -0.43 -6.08; Ru 0.65 0.90 -1.90; Ru 1.76 0.12 -6.44; Ru -0.45 1.71 -6.44; Ru -2.23 1.59 -4.35; Ru 2.21 -1.61 -4.35; Ru -1.78 -0.14 -2.23; Ru 0.43 -1.74 -2.23"}}], "run_times": ["rev-vdW-DF2 single points on a crystal at several volumes in VASP, 2 runs (1 to 2 atoms): 370 to 382 s each on 16 vCPUs (AMD EPYC).", "RPBE single points on a crystal at several volumes in VASP, 2 runs (1 to 2 atoms): 25 to 45 s each on 16 vCPUs (AMD EPYC, Intel Xeon).", "BEEF-vdW single points on a crystal at several volumes in VASP, 2 runs (1 to 2 atoms): 380 to 384 s each on 16 vCPUs (AMD EPYC).", "r²SCAN+rVV10 single points on a crystal at several volumes in VASP, 2 runs (1 to 2 atoms): 96 to 132 s each on 16 vCPUs (AMD EPYC).", "a search with the learned potential PET-MAD, 5 runs (60 atoms): 30 to 50 s each on 16 vCPUs (Intel Xeon).", "rev-vdW-DF2 relaxation of a slab in VASP, with the learned potential PET-MAD choosing the steps, 6 runs (60 atoms): 1,176 to 2,500 s each on 16 vCPUs (AMD EPYC, Intel Xeon).", "rev-vdW-DF2 single point on a slab in VASP, with Bader's charges by critic2, 5 runs (60 atoms): 919 to 1,184 s each on 16 vCPUs (AMD EPYC, Intel Xeon).", "RPBE, BEEF-vdW and r²SCAN+rVV10 single points on a slab in VASP, 5 runs (60 atoms): 4,586 to 12,073 s each on 16 vCPUs (AMD EPYC, Intel Xeon).", "rev-vdW-DF2 test for spin in VASP, 5 runs (60 atoms): 1,931 to 3,123 s each on 16 vCPUs (AMD EPYC, Intel Xeon)."]}